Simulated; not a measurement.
{"formula": "Ba8IrAu3", "space_group": "C222", "property": "electric field gradients and quadrupole couplings", "method": {"name": "r²SCAN", "program": "dft", "known_error": "These runs use's own PAW data, which differ from the ground state's."}, "notes": ["The gradients are for atoms at rest. Vzz is the tensor's principal value of largest size. A coupling is the size of eQVzz/h, for the isotope's tabulated quadrupole moment Q (Stone, IAEA, INDC(NDS)-0833, 2021). A site's number counts its element's sites in the structure's order.", "Spin–orbit coupling is left out, which can move the gradients at and beside Ir and Au. In our tests it moved some heavy elements' by next to nothing, and Bi's in Bi₂Se₃ by over half."], "caution": "Some of these results are doubtful; see the notes after them.", "values": {"sites": {"Ba1": {"Vzz_1e21_V_per_m2": 5.46, "asymmetry": 0.81, "isotope": "137Ba", "quadrupole_coupling_size_MHz": 31.2, "highest_NQR_line_MHz": 17.2}, "Ba2": {"Vzz_1e21_V_per_m2": -6.55, "asymmetry": 0.66, "isotope": "137Ba", "quadrupole_coupling_size_MHz": 37.4, "highest_NQR_line_MHz": 20.0}, "Ba3": {"Vzz_1e21_V_per_m2": 1.25, "asymmetry": 0.66, "isotope": "137Ba", "quadrupole_coupling_size_MHz": 7.15, "highest_NQR_line_MHz": 3.82}, "Ir": {"Vzz_1e21_V_per_m2": -2.12, "asymmetry": 0.31, "isotope": "191Ir", "quadrupole_coupling_size_MHz": 41.8, "highest_NQR_line_MHz": 21.2}, "Au1": {"Vzz_1e21_V_per_m2": -6.04, "asymmetry": 0.7, "Vzz_axis": "along a", "isotope": "197Au", "quadrupole_coupling_size_MHz": 79.9, "highest_NQR_line_MHz": 43.1}, "Au2": {"Vzz_1e21_V_per_m2": -3.05, "asymmetry": 0.28, "Vzz_axis": "at 62° to its shortest bond (to Ba)", "isotope": "197Au", "quadrupole_coupling_size_MHz": 40.4, "highest_NQR_line_MHz": 20.5}}}, "structure": {"cell": {"a": 9.215, "b": 13.503, "c": 9.314}, "sites": [["Ba", "4g", 0, 0.2247, 0], ["Ba", "4h", 0, 0.2412, 0.5], ["Ba", "8l", 0.2323, 0.0074, 0.2335], ["Ir", "2a", 0, 0, 0], ["Au", "2d", 0, 0, 0.5], ["Au", "4k", 0.25, 0.25, 0.2515]], "relaxed_in": "r²SCAN", "starting_structure": "a calculated one from the Alexandria database"}, "ground_state": {"method": "r²SCAN", "program": "dft", "energy_above_hull_meV_per_atom": 0, "magnetic_order": "none"}, "notes_on_the_results": {"notes": ["By Löwdin's projections in the DFT code, Au1's d orbitals hold 9.70 electrons, and dxy + dx²−y² − (dxz + dyz)/2 − dz² is −0.02, with z along the axis of Vzz; Au2's d orbitals hold 9.71 electrons, and dxy + dx²−y² − (dxz + dyz)/2 − dz² is −0.01, with z along the axis of Vzz. These counts move charge from anions to cations, so they compare only between sites with like neighbours, and to about 0.03 electron. A positive imbalance makes Vzz more positive, but uneven p orbitals, which aren't counted, often outweigh it.", "The gradient at Au1 and Au2 is less sure than the known error says. Those of linear gold(I) were 11 to 38% too small, and those of square-planar gold(III) up to 1.9 mm/s off, most of all where the measured one is near zero.", "The gradient at Ir is less sure than the known error says.", "At Ba1, Ba2, Ba3 and Ir, a coarser mesh of k-points may change the gradient by up to a quarter, or by 0.04 × 10²¹ V/m² where it is small.", "Where the asymmetry is near 1, Vzz's sign and axis say little."]}, "run_times": {"this_property": ["r²SCAN single point with electric field gradients (12 atoms, 384 k-points): 1.7 min on 4 vCPUs (Intel Xeon).", "r²SCAN single point with electric field gradients on a coarser k-mesh as a check (12 atoms, 180 k-points): 2.1 min on 4 vCPUs (Intel Xeon).", "r²SCAN single point (12 atoms, 180 k-points): 39 s on 16 vCPUs (AMD EPYC).", "Together these used 26 vCPU-minutes."]}}